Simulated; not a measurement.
{"formula": "Ca2Pd4Bi3", "space_group": "Cmce", "property": "relaxed structure and formation energy", "method": {"name": "r²SCAN", "program": "dft", "known_error": "On compounds other than oxides and halides in our tests, it missed measured formation enthalpies by 0.06 eV per atom and volumes by 1.6% on average. Its competing phases and elements may have used any of our builds. Put on one zero, their energies agreed within 0.13 meV per atom in nine of ten, but about one magnetic run in fifty ended in another state."}, "notes": ["A learned potential took the relaxation's first steps, and DFT finished it. No distortion of lower symmetry was looked for, except any that an order of spins or orbitals brings, so the crystal may be unstable against one.", "The hull is built from a list of measured and predicted phases of these elements, in the same method. Most of those were relaxed by a learned potential and then loosely by DFT, which in a few left the potential's cell as it was.", "In our tests the cohesive energies of 22 transition metals missed by 0.4 eV per atom on average, and a compound carries its elements' errors in proportion.", "Without spin–orbit coupling, which lowers free atoms of Tl, Pb, Bi and Po, the cohesive energy is too high.", "The states at the Fermi level are averaged over about 0.1 eV.", "A label such as Pd1 counts that element's sites, in the structure's order.", "The formation energy is relative to fcc Ca, fcc Pd (ferromagnetic in r²SCAN, unlike the real metal; the moments lower that metal by about 10 meV per Pd atom) and rhombohedral Bi.", "Our list of phases has no other structure of this formula, so none was compared."], "values": {"formation_energy_eV_per_atom": -0.588, "energy_above_hull_meV_per_atom": 48, "cohesive_energy_eV_per_atom": 3.63, "band_gap_eV": 0.0, "states_at_fermi_level_per_eV_per_atom": 0.34, "unenhanced_sommerfeld_coefficient_mJ_per_K2_per_mol_of_atoms": 0.8, "density_g_per_cm3": 9.23, "volume_Å3_per_atom": 22.65, "magnetic_order": "none", "formation_energy_with_spin_orbit_eV_per_atom": -0.546, "band_gap_with_spin_orbit_eV": 0.0, "states_at_fermi_level_with_spin_orbit_per_eV_per_atom": 0.36, "dimensions_of_bonding": 3, "is_polar": false, "nearest_neighbours_Å": {"Pd–Bi": 2.77, "Ca–Pd": 3.02}, "neighbours": {"Ca": "7 Pd at 3.02 to 3.59 Å, 5 Bi (2 at 3.37, 1 at 3.48 and 2 at 3.68 Å) and 1 Ca at 3.64 Å [2 more Bi at 3.88 Å]", "Pd1": "3 Bi (2 at 2.77 and 1 at 2.86 Å), 4 Pd (2 at 2.94 and 2 at 3.20 Å) and 4 Ca (2 at 3.02 and 2 at 3.59 Å)", "Pd2": "5 Bi (1 at 2.79 and 4 at 2.88 Å), 2 Pd at 2.94 Å and 3 Ca (1 at 3.14 and 2 at 3.43 Å)", "Bi1": "6 Pd (4 at 2.77 and 2 at 2.79 Å) and 6 Ca (2 at 3.48 and 4 at 3.68 Å) [distorted icosahedron]", "Bi2": "5 Pd (1 at 2.86 and 4 at 2.88 Å), 2 Bi at 3.20 Å and 2 Ca at 3.37 Å [2 more Ca at 3.88 Å]"}, "lowest_mixture_of_other_formulas": [{"formula": "CaPdBi", "space_group": "Pnma", "share_of_atoms": 0.667, "formation_energy_eV_per_atom": -0.82, "structure_is_from": "the Materials Project"}, {"formula": "Pd5Bi2", "space_group": "C2/m", "share_of_atoms": 0.259, "formation_energy_eV_per_atom": -0.256, "structure_is_from": "the Materials Project"}, {"formula": "PdBi", "space_group": "P6_3/mmc", "share_of_atoms": 0.074, "formation_energy_eV_per_atom": -0.298, "structure_is_from": "the Materials Project"}], "energy_above_that_mixture_meV_per_atom": 48}, "structure": {"cell": {"a": 6.391, "b": 17.136, "c": 7.444}, "sites": [["Ca", "8f", 0, 0.0986, 0.4093], ["Pd", "8e", 0.25, 0.4244, 0.25], ["Pd", "8f", 0, 0.1627, 0.0136], ["Bi", "4a", 0, 0, 0], ["Bi", "8e", 0.25, 0.2574, 0.25]], "relaxed_in": "r²SCAN", "before_relaxation": {"source": "a calculated one from the Alexandria database", "space_group": "Cmce", "cell": {"a": 6.431, "b": 17.354, "c": 7.492}, "sites": [["Ca", "8f", 0, 0.0979, 0.4089], ["Pd", "8e", 0.25, 0.4247, 0.25], ["Pd", "8f", 0, 0.1622, 0.0155], ["Bi", "4a", 0, 0, 0], ["Bi", "8e", 0.25, 0.2583, 0.25]]}}, "notes_on_the_results": {"notes": ["The values with spin–orbit coupling rest on a further run, with no atom moved. All the others leave it out. In our tests on four compounds of Pb, formation energies lay 0.12 eV per atom below measured enthalpies on average without the coupling, and 0.03 below with it. The coupling's change in the states at the Fermi level is only rough, above all near a band's edge, since its tetrahedra aren't corrected for the bands' curvature.", "The relaxed crystal is itself among the listed phases, one from Alexandria.", "No lower state came from starting with parallel spins."]}, "run_times": {"relaxation_and_ground_state": ["The learned potential PET-MAD, first guess at the structure, which DFT may not use (18 atoms): 17 s on 4 vCPUs (AMD EPYC).", "r²SCAN single point, 2 runs (18 atoms): 24 s (72 k-points, light settings) and 37 s (24 k-points, spin-polarised) on 4 vCPUs (Intel Xeon).", "r²SCAN single point, 3 runs (18 atoms): from 12 s to 26 s (both of those: 72 k-points, spin-polarised, light settings) on 16 vCPUs (Intel Xeon), summing to 62 s.", "r²SCAN relaxation, 2 runs (18 atoms): 36 s (120 k-points, 5 steps) and 38 s (216 k-points, 4 steps) on 16 vCPUs (Intel Xeon).", "r²SCAN single point with band energies (18 atoms, 120 k-points, bands at 116 k-points): 41 s on 16 vCPUs (Intel Xeon).", "r²SCAN single point with density of states (18 atoms, 48 k-points, 384-point k-mesh for the density of states): 38 s on 16 vCPUs (Intel Xeon).", "r²SCAN+SOC single point with density of states (18 atoms, 48 k-points, 384-point k-mesh for the density of states): 3.4 min on 16 vCPUs (Intel Xeon).", "Together these used 1.9 vCPU-hours."]}}